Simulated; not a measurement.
{"reaction": "AlH2(SMe) → AlH2 + SMe", "what": "Loss of SMe from dihydrido(methanethiolato)aluminium as a radical, in the gas", "ligands": {"SMe": "methanethiolato"}, "about": "Each species is calculated as one uncharged molecule in vacuum, in its lowest form found, whatever its form in a real solid, liquid or vapour. Molecules are chosen to fill series, and some have never been made.", "series": ["Loss of SMe from MH2(SMe) as a radical, in the gas", "Loss of X from AlH2X as a radical, in the gas", "Loss of SMe from Al(SMe)Z2 as a radical, in the gas"], "method": {"program": "The DFT code, in Gaussian basis sets, with all electrons and scalar relativity (X2C).", "structures": "Shapes, conformers and spins were searched with the learned potential OrbMol-v2. The lowest few of each spin were then relaxed in PBE0-D3(BJ), which also gave the harmonic vibrations. That used x2c-TZVPPall on C and H, and the energies' basis on other atoms.", "energies": "Single points on those structures, each with a search for lower electronic states, in x2c-TZVPPall (quadruple zeta from K on) with added diffuse functions, and with no counterpoise correction. Open shells are unrestricted, and so is a singlet where that lowers it. Each species has the spin that is lowest in ωB97M-V, which is the main method. ωB97M(2) is a double hybrid.", "CCSD(T)": "On restricted Hartree–Fock orbitals, in x2c-TZVPPall, plus MP2's change on going to x2c-QZVPPall with added diffuse functions. Hf to Hg instead have cc-pwCVTZ-PP and cc-pwCVQZ-PP, with core potentials. The valence is correlated, with any shells just under it, and the rest is frozen. It isn't extrapolated to a complete basis.", "thermal_terms": "An ideal gas at 1 bar, of rigid rotors with PBE0-D3(BJ)'s unscaled harmonic vibrations. The entropy of modes under about 100 cm⁻¹ is damped by Grimme's formula. Only one conformer counts, so entropies and free energies of floppy molecules are rough. All the methods share these terms, and the spin–orbit shift.", "charges_and_bond_orders": "Intrinsic charges and spin populations come from the DFT code's own form of intrinsic atomic orbitals, and bond orders are Wiberg–Mayer indices in similar orbitals.", "spin_orbit_coupling": "Only degenerate radicals' first-order lowering is counted, from their PBE0 orbitals, or for a free atom from the DFT code's built-in PBE atom."}, "check_against_measurements": "This reaction counts as unchecked, as the check had too few cases like it. On 36 measured main-group bond enthalpies (nearly all to H, halogens or alkyls, and none of them to Ga or In), ωB97M-V is off by a mean of 10 kJ/mol (3.1%), and passes the marks that were set beforehand.", "check_of_the_search": "Of 139 random reactions that were searched again, with 2.5 times the effort and other random starts, 0 of 263 species and 2 of 32 saddles came out over 4 kJ/mol lower. The largest fall in a barrier was 41 kJ/mol (13%). The reaction enthalpies moved by a mean of 0.1 kJ/mol (0.04%). That leaves out 1 whose repeat hadn't ended.", "products_less_reactants": {"enthalpy_at_298_K_kJ_per_mol": {"ωB97M-V": 385.5, "PBE0-D3(BJ)": 367.4, "r²SCAN-D4": 365.2, "ωB97M(2)": 382.3, "CCSD(T)": 378.4}, "agreement": "The 5 values agree on its sign. They span 20 kJ/mol, or 5% of ωB97M-V's.", "its_parts_kJ_per_mol": {"ωB97M-V electronic energy": 401.3, "spin–orbit shift": -2.2, "PBE0-D3(BJ) zero-point energy": -18.1, "heating to 298 K": 4.5}, "PBE0-D3(BJ)_entropy_at_298_K_J_per_mol_K": 150, "ωB97M-V_Gibbs_energy_at_1_bar_kJ_per_mol": {"298 K": 341, "500 K": 310, "700 K": 279}, "D3(BJ)_dispersion's_part_of_PBE0's_value_kJ_per_mol": 5.9}, "the_broken_bond_in_PBE0-D3(BJ)": {"ligand": "SMe", "distances_Å": {"Al–S": 2.167}, "bond_order": 1.15, "relaxed_force_constant_N_per_m": 232, "ligand's_intrinsic_charge_e": -0.23, "ligand's_Bader_charge_e": -0.76, "electronic_energy_to_part_the_unrelaxed_fragments_kJ_per_mol": 386, "their_relaxation_afterwards_kJ_per_mol": {"the rest": -2, "the ligand": -2}}, "ceilings_on_the_rate": {"method": "A rough ceiling, as no path was searched: the equilibrium constant, times the rate at which the two products would rejoin if every collision of hard spheres 5 Å across did so, and at most kT/h. A barrier to rejoining, a change of spin or the need to line up makes the real rate lower, perhaps by powers of ten. It's the forward rate alone, in the high-pressure limit, so a small molecule at a reactor's pressure can be far slower, and a surface far faster. The rates aren't checked against measurements, and an error of 10 kJ/mol changes one 8-fold at 300 °C. The methods share their entropies, whose error can be tenfold too, and isn't in the spread.", "200 °C": {"log10_of_the_rate_per_s": {"ωB97M-V": -24.7, "PBE0-D3(BJ)": -22.7, "r²SCAN-D4": -22.5, "ωB97M(2)": -24.4, "CCSD(T)": -23.9}, "spread_across_methods_in_powers_of_ten": 2.2, "in_ωB97M-V": {"set_by": "the products' parting", "ΔH_kJ_per_mol": 385, "log10_of_the_prefactor_of_exp(−ΔH/RT)_per_s": 17.8}}, "300 °C": {"log10_of_the_rate_per_s": {"ωB97M-V": -17.3, "PBE0-D3(BJ)": -15.7, "r²SCAN-D4": -15.5, "ωB97M(2)": -17.0, "CCSD(T)": -16.7}, "spread_across_methods_in_powers_of_ten": 1.9, "in_ωB97M-V": {"set_by": "the products' parting", "ΔH_kJ_per_mol": 384, "log10_of_the_prefactor_of_exp(−ΔH/RT)_per_s": 17.7}}, "400 °C": {"log10_of_the_rate_per_s": {"ωB97M-V": -12.1, "PBE0-D3(BJ)": -10.7, "r²SCAN-D4": -10.5, "ωB97M(2)": -11.9, "CCSD(T)": -11.6}, "spread_across_methods_in_powers_of_ten": 1.6, "in_ωB97M-V": {"set_by": "the products' parting", "ΔH_kJ_per_mol": 383, "log10_of_the_prefactor_of_exp(−ΔH/RT)_per_s": 17.6}}}, "species": [{"species": "AlH2(SMe)", "name": "dihydrido(methanethiolato)aluminium", "formula": "CH5AlS", "spin": "singlet", "starts_relaxed": {"by the learned potential": 24, "by DFT, until clearly higher": 3}, "in_PBE0-D3(BJ)": {"bonds_to_the_centre": [{"ligand": "H", "count": 2, "distances_Å": {"Al–H": 1.579}, "bond_order": 0.93, "relaxed_force_constant_N_per_m": 216, "ligand's_intrinsic_charge_e": -0.21}, {"ligand": "SMe", "count": 1, "distances_Å": {"Al–S": 2.167}, "bond_order": 1.15, "relaxed_force_constant_N_per_m": 232, "ligand's_intrinsic_charge_e": -0.23}], "angles_degrees": {"H–Al–H": [125], "H–Al–S": [117, 118]}, "centre's_charge_e": {"intrinsic": 0.68, "Bader": 2.22}, "dipole_moment_D": 1.44, "highest_filled_level_eV": -7.23, "orbital_gap_eV": 5.9, "zero_point_energy_kJ_per_mol": 138.0, "entropy_at_298_K_J_per_mol_K": 308, "strongest_harmonic_infrared_bands_[cm⁻¹,km/mol]": [[473, 49], [574, 152], [755, 275], [1919, 124], [1946, 204]], "atoms_Å": "Al 0.000 0.000 0.000; H -0.493 -1.232 -0.855; H 1.390 0.735 -0.182; C -0.376 2.122 2.251; S -1.329 0.739 1.544; H 0.586 2.240 1.756; H -0.215 1.929 3.310; H -0.953 3.038 2.137"}}, {"species": "AlH2", "name": "aluminium dihydride", "formula": "H2Al", "spin": "doublet", "⟨S²⟩_in_ωB97M-V": 0.751, "starts_relaxed": {"by the learned potential": 8, "by DFT, until clearly higher": 3}, "in_PBE0-D3(BJ)": {"bonds_to_the_centre": [{"ligand": "H", "count": 2, "distances_Å": {"Al–H": 1.601}, "bond_order": 0.94, "relaxed_force_constant_N_per_m": 193, "ligand's_intrinsic_charge_e": -0.22}], "angles_degrees": {"H–Al–H": [118]}, "centre's_charge_e": {"intrinsic": 0.43, "Bader": 1.45}, "centre's_intrinsic_spin_population": 0.88, "dipole_moment_D": 0.42, "highest_filled_level_eV": -5.61, "orbital_gap_eV": 3.4, "zero_point_energy_kJ_per_mol": 26.5, "entropy_at_298_K_J_per_mol_K": 214, "strongest_harmonic_infrared_bands_[cm⁻¹,km/mol]": [[760, 200], [1815, 93], [1857, 324]], "atoms_Å": "Al 0.000 0.000 0.000; H -0.313 0.909 1.281; H 1.532 -0.259 -0.386"}}, {"species": "SMe", "name": "methanethiyl radical", "formula": "CH3S", "smiles": "C[S]", "spin": "doublet", "⟨S²⟩_in_ωB97M-V": 0.753}], "run_times": ["search over shapes, conformers and spins, with the learned potential OrbMol-v2, 3 runs (3 to 8 atoms): 11 to 34 s each on 4 vCPUs (AMD EPYC, Intel Xeon).", "PBE0-D3(BJ) relaxations and vibrations, in the DFT code, 3 runs (3 to 8 atoms): 16 to 115 s each on 4 vCPUs (AMD EPYC).", "single points in four functionals, with PBE0's charges and bond orders, in the DFT code, 3 runs (3 to 8 atoms): 10 to 50 s each on 4 vCPUs (AMD EPYC).", "CCSD(T) in a triple-zeta basis, and MP2 in a quadruple-zeta one, in the DFT code (8 atoms): 17 s on 8 vCPUs (AMD EPYC).", "CCSD(T) in a triple-zeta basis, and MP2 in a quadruple-zeta one, in the DFT code, 2 runs (3 to 5 atoms): 10 to 15 s each on 4 vCPUs (AMD EPYC).", "PBE0-D3(BJ) single points of the two unrelaxed fragments, in the DFT code (3 atoms): 8 s on 4 vCPUs (AMD EPYC)."]}